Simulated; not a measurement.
{"formula": "AgAlS2", "space_group": "I-42d", "property": "a calculation that gave no result", "of": "the paramagnet's gap, local moments and mass enhancement, from its d electrons' repulsion", "method": {"name": "DFT+DMFT, starting from the crystal as relaxed in r²SCAN", "program": "Quantum ESPRESSO 7.5", "settings": {"double_counting": "fixed", "kelvin": 600, "anion_u": true}, "in_general": "Dynamical mean-field theory solves open d shells' density–density repulsion by quantum Monte Carlo, without magnetic order, spin–orbit coupling or correlations between atoms. It starts from DFT, with a fixed U lowering anions' p levels. U is from linear response (±0.5 eV), and J 70% of the atom's. Gaps are mostly within 1 eV of measurement (Fe₂O₃'s is nearly doubled), γ within about threefold. Some Mott insulators stay metallic. Its bands are r²SCAN's, or PBEsol's if that loop fails, lets a d count run away or loses a high spin. In our tests its gaps on r²SCAN's and PBEsol's bands differed by up to about 0.8 eV, either way. On r²SCAN's its γ was lower in 9 of 10 metals, typically by 15%, and so further below measurement in 8. On r²SCAN's bands over a third of the high-spin oxides of Mn, Fe and Co didn't settle, and so got no values. On PBEsol's, the fluoride MnF₂'s gap is 2 to 4 eV too narrow. Quantum ESPRESSO gives the bands and U. TRIQS gives the orbitals and lattice sums, and w2dynamics the Monte Carlo, which TRIQS repeats. Our own scripts run the loop, fit the self-energy, and derive gaps, masses and γ."}, "notes": ["Its times may leave out other runs that it had begun."], "structure": {"cell": {"a": 5.732, "c": 10.34}, "sites": [["Ag", "4a", 0, 0, 0], ["Al", "4b", 0, 0, 0.5], ["S", "8d", 0.2953, 0.25, 0.125]], "relaxed_in": "r²SCAN", "starting_structure": "a measured one from the Crystallography Open Database"}, "notes_on_the_results": {"notes": ["In PBEsol without spin, the d shell of Ag has under 0.25 states in the nearest 1.5 eV of the filled bands or of the empty ones. That is this method's cut-off, so it finds no open shell to correlate."]}, "run_times": {"this_calculation": ["Quantum ESPRESSO, PBEsol ground state with its orbital projections (8 atoms): 21 s on 16 vCPUs (AMD EPYC)."]}}